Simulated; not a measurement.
{"formula": "NbCr", "space_group": "Pm-3m", "property": "magnetic moments under pressure", "method": {"name": "r²SCAN, from cells of slightly less and more volume with the shape and atoms relaxed, at 0 K", "program": "dft", "known_error": "In our tests of r²SCAN on three strongly magnetic metals, the net moment's fall with pressure was within 12% of the measured one in two of them, but three times too small in YFe₂, and in 29 crystals whose d ln m/d ln V was 1 or more, another meta-GGA found no magnetic order in half, and typically differed by a factor of two in the rest."}, "notes": ["r²SCAN can give V, Cr or Mn moments that are too large, or that the real metal lacks, and may then make it far too soft. In one test, on ten metals in which a third or more of the atoms were of those elements and had at least 1 μB, three bulk moduli were 24 to 43% below the measured ones, and the rest within 18%.", "The remaining notes are on the crystal's structure and ground state.", "r²SCAN puts the magnetic metals Cr, Fe and Co too low in energy beside many of their compounds, so one that has been made can seem unstable, most of all where that element is among its competing phases.", "r²SCAN can give a metal moments that are too large, or that the real one lacks, and can choose the wrong order."], "values": {"log_moment_slope_with_log_volume": 3.74, "hydrostatic_bulk_modulus_GPa": 177}, "structure": {"cell": {"a": 3.106}, "sites": [["Nb", "1a", 0, 0, 0], ["Cr", "1b", 0.5, 0.5, 0.5]], "relaxed_in": "r²SCAN", "starting_structure": "a calculated one from the Alexandria database"}, "ground_state": {"method": "r²SCAN", "program": "dft", "energy_above_hull_meV_per_atom": 169, "magnetic_order": "ferromagnetic"}, "notes_on_the_results": {"notes": ["With 2% less and more volume (steps of 0.02 in ln V), and the shape and atoms relaxed, in the same magnetic order, the pressure changes by +3.71 and −3.37 GPa, which is a bulk modulus of 177 GPa.", "The integral of the spin density's size, which is 0.90 μB per atom, changes by −7.22% when squeezed and by +7.75% when stretched, so d ln m/d ln V is 3.74. The net moment changes by −0.029 and +0.029 μB per formula unit."]}, "run_times": {"this_property": ["r²SCAN relaxation in a fixed cell, 3 runs (2 atoms, 6,750 k-points, spin-polarised, 1 step): 15 to 37 s each on 4 vCPUs (Intel Xeon), summing to 68 s."]}}